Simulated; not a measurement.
{"material": "amorphous SiO₂/largely crystalline HfO₂ with an oxide layer of 75% Zr and 25% Pr", "family": "dipole layers between amorphous silica and largely crystalline hafnia", "design": {"dopant": "Pr", "codopant": "Zr", "share": 75}, "added_cations_1e14_per_cm2": {"Pr": 1.81, "Zr": 5.44}, "method": "Learned potentials made this structure. NEP89 quenched the two films, and PET-MAD relaxed them, and then, with every mass set to 25 u, melted the middle of the stack at 5000 K, held it at 3200 K for 4.5 ps, cooled it to 1400 K in 9 ps and then to 100 K, and relaxed it. r²SCAN in our DFT code at 500 eV (PAW, Γ point, dipole correction) then relaxed it for up to 12 steps, towards 0.12 eV/Å. Atoms tagged 0 stayed where the potentials put them, and those tagged 2 moved as one body. The undoped stacks' and crystalline oxides' values were calculated beforehand in our DFT code, with the same PAW files. A threshold shift is the vacuum step of a blank, which is the same stack with a layer of HfO₂, less this stack's. The learned potential is poor for open 4f shells, so it melted La in place of Pr, and only the DFT relaxation tells the two apart. There Pr is trivalent, with its 4f electrons held in the core, so their levels are left out of the gap.", "check_against_measurements": "This method missed its check: for six elements, differences between mean shifts were 0.32 V off, where 0.25 was allowed and predicting no change gives 0.44. That supports a large change's direction, and not its size. The other quantities are unchecked. No measured shift was compared for Pr. No measured shift was compared for Zr.", "limits": "There is no silicon channel, gate metal or fixed charge, and the layer was put at the interface by hand. The potentials have no explicit long-range electrostatics. PET-MAD's energies favour large dipoles more than r²SCAN's do, so it probably exaggerates differences between layers. The slab's free faces can set its gap. The melt's height is fixed by an assumed volume for each oxide, which the added thickness mostly repeats.", "note": "This is one small glass. Its step scatters from glass to glass by 0.6 to 1.2 V, depending on the layer, so only the mean of many is a prediction. A state's shares are as our DFT code divides it among the atoms, and another division would give other shares.", "caution": "Some of these results are doubtful; see the notes after them.", "zero_of_the_shifts": "The blank only adds HfO₂ to HfO₂, which should shift nothing, yet its vacuum step lies 0.26 ± 0.05 V from that of the stack with no layer, for an unknown cause. So the zero of these shifts is unsure by about that much, and those from the blank were mostly more negative than the measured ones.", "threshold_shift_of_all_cells_V": {"mean": -0.261, "standard_error": 0.068, "cells": 128, "mean_from_the_stack_with_no_layer": 0.004}, "r2SCAN": {"vacuum_step_hafnia_less_silica_eV": -1.195, "slab_gap_eV": 3.933, "highest_filled_state_shares": {"Si": 0.03, "O": 0.93, "Hf": 0.01, "Zr": 0.02, "Pr": 0.01}, "lowest_empty_state_shares": {"Si": 0.01, "O": 0.32, "Hf": 0.01, "Zr": 0.65, "Pr": 0.01}, "threshold_shift_V": -0.589, "largest_force_left_eV_per_angstrom": 0.12, "dopants": {"Pr": {"effective_coordination_number": 6.35, "oxygen_bond_angstrom": 2.478, "share_of_its_oxygens_on_Si": 0.33, "share_of_its_oxygens_on_Hf": 0.6}, "Zr": {"effective_coordination_number": 4.38, "oxygen_bond_angstrom": 2.028, "share_of_its_oxygens_on_Si": 0.64, "share_of_its_oxygens_on_Hf": 0.23}}, "Si_O_Si_bridges": 39, "oxygens_on_one_Si": 18, "O_O_bonds": 0}, "structure_from_the_learned_potentials": {"cell_angstrom": [10.5, 10.5, 29.0], "elements": "Si Si Si O O Si O Si O O O O O Si O Si O Si O O O Si O O Si O O O O O Si Si Si O Si Si O Si O O O O Si O Si O O O O O Si Si O O O Si Si O O O Si O O Si O O O O O O O O O O Hf O Hf Hf Hf O O Hf O O O O O O Hf Hf O Hf Hf O O Hf Hf O O Hf Hf Hf O O O Hf O Hf O Hf Hf O O O O O Hf O O Hf O O O O O O O O O O Hf O O O O O Hf O O Hf O O O Hf O Zr O O Zr O O Zr O O O O O Zr O O O Zr O Pr O Pr Zr", "tags": "01111111100001010101110111110010001100111110011111000000000100001001011121112222112112211221212212122121211122121112112211112121121122212122222111111111111111111111111", "positions_angstrom": [[6.223, 4.49, 6.41], [6.07, 4.451, 9.531], [8.37, 2.566, 10.598], [3.439, 2.628, 11.996], [7.974, 5.375, 12.891], [1.043, 5.678, 10.706], [2.328, 4.946, 11.345], [8.856, 6.374, 11.946], [10.197, 5.472, 11.598], [4.187, 0.811, 5.76], [7.568, 8.087, 5.862], [6.368, 3.982, 7.938], [7.666, 4.291, 5.663], [3.24, 9.148, 12.457], [9.73, 7.758, 7.343], [5.968, 5.853, 16.428], [4.166, 2.169, 7.954], [6.735, 1.353, 13.73], [9.373, 4.705, 7.597], [8.058, 0.425, 13.439], [3.034, 1.867, 15.154], [4.451, 1.354, 11.846], [4.89, 8.663, 6.215], [5.961, 1.676, 12.305], [1.177, 4.946, 14.995], [6.031, 6.054, 9.872], [6.679, 9.064, 10.368], [9.947, 0.92, 18.18], [3.679, 10.112, 8.054], [10.27, 10.38, 7.07], [7.261, 10.283, 9.358], [9.988, 9.17, 8.084], [6.169, 7.696, 6.671], [6.127, 0.39, 8.235], [6.855, 7.478, 9.806], [3.746, 4.185, 11.571], [9.416, 6.224, 5.313], [9.2, 7.764, 5.808], [9.61, 3.04, 9.683], [1.233, 7.248, 10.572], [4.275, 7.901, 12.475], [10.478, 9.566, 11.201], [1.153, 8.849, 10.347], [8.571, 9.499, 8.761], [10.389, 3.931, 8.61], [7.476, 5.188, 16.21], [7.837, 1.069, 10.197], [7.202, 3.669, 10.396], [2.552, 9.342, 11.001], [8.229, 6.935, 10.529], [9.216, 4.729, 5.967], [3.746, 9.859, 6.433], [6.428, 7.874, 8.294], [5.076, 3.48, 5.805], [2.205, 9.547, 5.893], [0.645, 10.102, 5.737], [0.906, 2.618, 6.068], [0.977, 9.071, 8.704], [0.717, 1.18, 5.265], [4.628, 4.041, 10.203], [3.995, 2.358, 6.334], [5.842, 6.102, 6.372], [2.51, 2.918, 5.942], [4.596, 0.791, 8.716], [4.482, 0.897, 10.299], [0.59, 2.769, 7.688], [10.373, 3.712, 5.391], [3.838, 0.146, 12.754], [10.183, 8.895, 5.042], [2.206, 6.223, 14.764], [7.054, 2.846, 14.403], [0.883, 4.993, 9.258], [9.765, 4.669, 22.136], [1.308, 4.525, 16.532], [8.045, 4.744, 18.593], [2.742, 5.768, 18.481], [1.016, 0.534, 22.429], [6.265, 8.443, 23.526], [2.761, 3.196, 23.528], [6.265, 9.917, 22.137], [4.562, 3.343, 20.252], [9.808, 2.199, 19.794], [6.265, 1.944, 21.943], [0.932, 0.822, 20.317], [4.609, 0.787, 20.296], [4.513, 1.9, 23.901], [1.015, 1.905, 23.901], [6.137, 1.004, 18.264], [6.283, 2.246, 19.892], [9.765, 3.198, 23.528], [2.766, 9.919, 22.142], [9.733, 7.488, 19.826], [6.262, 3.195, 23.528], [0.932, 8.615, 20.189], [1.015, 7.153, 23.902], [9.768, 8.447, 23.53], [4.643, 10.094, 18.485], [2.765, 1.947, 21.943], [8.052, 0.82, 20.161], [4.515, 0.533, 22.428], [4.513, 5.781, 22.421], [7.99, 10.096, 18.482], [6.268, 7.193, 21.939], [4.626, 6.057, 20.26], [8.011, 1.9, 23.899], [0.993, 10.012, 18.655], [4.333, 8.509, 19.742], [2.869, 2.085, 19.823], [8.016, 7.15, 23.895], [1.014, 5.786, 22.425], [6.218, 7.505, 19.787], [1.011, 4.347, 23.955], [7.942, 6.048, 20.15], [2.762, 0.477, 18.592], [5.69, 0.719, 14.731], [4.513, 4.341, 23.949], [0.906, 4.775, 18.459], [4.122, 10.11, 16.559], [9.771, 1.949, 21.944], [2.766, 8.445, 23.528], [1.968, 8.253, 17.97], [6.142, 6.269, 18.04], [1.092, 10.276, 16.449], [8.065, 3.358, 20.115], [8.013, 4.342, 23.95], [0.903, 6.037, 20.242], [9.767, 9.919, 22.141], [8.01, 8.569, 20.054], [9.81, 6.168, 18.18], [6.264, 4.666, 22.136], [2.602, 7.353, 19.753], [9.703, 8.851, 18.145], [4.516, 7.148, 23.895], [2.764, 7.196, 21.941], [9.776, 7.199, 21.942], [6.343, 8.92, 18.261], [8.014, 5.781, 22.424], [9.706, 9.228, 15.005], [2.762, 4.669, 22.139], [8.015, 0.531, 22.428], [4.517, 9.59, 23.953], [8.014, 9.591, 23.954], [1.017, 9.595, 23.958], [4.456, 4.667, 18.671], [3.346, 3.074, 18.11], [8.37, 4.384, 14.551], [1.424, 3.876, 13.821], [9.095, 2.596, 12.067], [2.764, 0.016, 15.217], [6.325, 3.659, 18.333], [1.128, 3.278, 19.798], [9.779, 0.667, 15.864], [9.682, 2.662, 14.889], [5.53, 6.853, 15.243], [9.646, 3.605, 18.208], [4.423, 4.982, 12.82], [10.127, 5.516, 14.884], [0.237, 2.439, 13.215], [2.404, 8.889, 13.841], [0.473, 0.589, 13.765], [4.79, 4.752, 16.495], [9.51, 9.606, 13.02], [8.073, 0.254, 16.563], [5.028, 2.279, 16.219], [9.152, 7.684, 12.826], [0.379, 7.705, 16.235], [4.03, 6.562, 13.92]]}, "structure_after_r2SCAN": {"cell_angstrom": [10.5, 10.5, 29.0], "elements": "Si Si Si O O Si O Si O O O O O Si O Si O Si O O O Si O O Si O O O O O Si Si Si O Si Si O Si O O O O Si O Si O O O O O Si Si O O O Si Si O O O Si O O Si O O O O O O O O O O Hf O Hf Hf Hf O O Hf O O O O O O Hf Hf O Hf Hf O O Hf Hf O O Hf Hf Hf O O O Hf O Hf O Hf Hf O O O O O Hf O O Hf O O O O O O O O O O Hf O O O O O Hf O O Hf O O O Hf O Zr O O Zr O O Zr O O O O O Zr O O O Zr O Pr O Pr Zr", "tags": "01111111100001010101110111110010001100111110011111000000000100001001011121112222112112211221212212122121211122121112112211112121121122212122222111111111111111111111111", "positions_angstrom": [[6.223, 4.49, 6.41], [6.058, 4.456, 9.524], [8.363, 2.575, 10.59], [3.494, 2.661, 12.016], [7.893, 5.315, 12.731], [1.046, 5.658, 10.66], [2.331, 4.941, 11.29], [8.835, 6.293, 11.83], [10.18, 5.411, 11.499], [4.187, 0.811, 5.76], [7.568, 8.087, 5.862], [6.368, 3.982, 7.938], [7.666, 4.291, 5.663], [3.392, 9.102, 12.264], [9.73, 7.758, 7.343], [5.795, 5.735, 16.201], [4.166, 2.169, 7.954], [6.698, 1.257, 13.689], [9.373, 4.705, 7.597], [8.097, 0.434, 13.435], [2.789, 1.766, 14.873], [4.449, 1.364, 11.824], [4.89, 8.663, 6.215], [5.986, 1.596, 12.236], [1.069, 4.902, 14.799], [6.007, 6.056, 9.869], [6.701, 9.058, 10.372], [9.712, 0.796, 17.924], [3.679, 10.112, 8.054], [10.27, 10.38, 7.07], [7.265, 10.283, 9.354], [9.988, 9.17, 8.084], [6.169, 7.696, 6.671], [6.127, 0.39, 8.235], [6.843, 7.469, 9.795], [3.751, 4.216, 11.562], [9.416, 6.224, 5.313], [9.2, 7.764, 5.808], [9.62, 3.048, 9.696], [1.236, 7.23, 10.573], [4.493, 7.927, 12.272], [10.541, 9.555, 11.16], [1.198, 8.82, 10.312], [8.571, 9.499, 8.761], [10.389, 3.931, 8.61], [7.316, 5.112, 15.97], [7.861, 1.065, 10.187], [7.191, 3.662, 10.372], [2.646, 9.289, 10.845], [8.247, 6.896, 10.414], [9.216, 4.729, 5.967], [3.746, 9.859, 6.433], [6.428, 7.874, 8.294], [5.076, 3.48, 5.805], [2.205, 9.547, 5.893], [0.645, 10.102, 5.737], [0.906, 2.618, 6.068], [0.977, 9.071, 8.704], [0.717, 1.18, 5.265], [4.622, 4.042, 10.192], [3.995, 2.358, 6.334], [5.842, 6.102, 6.372], [2.51, 2.918, 5.942], [4.596, 0.791, 8.716], [4.454, 0.904, 10.284], [0.59, 2.769, 7.688], [10.373, 3.712, 5.391], [3.764, 0.144, 12.666], [10.183, 8.895, 5.042], [2.033, 6.218, 14.629], [6.948, 2.742, 14.386], [0.907, 4.996, 9.202], [9.523, 4.53, 21.87], [1.154, 4.401, 16.312], [7.81, 4.604, 18.342], [2.522, 5.598, 18.258], [0.774, 0.396, 22.162], [6.023, 8.304, 23.259], [2.519, 3.057, 23.262], [6.023, 9.778, 21.87], [4.327, 3.212, 19.996], [9.573, 2.066, 19.535], [6.022, 1.805, 21.677], [0.667, 0.684, 20.061], [4.392, 0.644, 20.028], [4.271, 1.761, 23.635], [0.773, 1.766, 23.635], [5.888, 0.862, 17.985], [6.049, 2.102, 19.626], [9.522, 3.059, 23.262], [2.524, 9.78, 21.876], [9.495, 7.349, 19.575], [6.02, 3.056, 23.261], [0.702, 8.467, 19.944], [0.773, 7.014, 23.635], [9.526, 8.308, 23.264], [4.4, 9.95, 18.221], [2.523, 1.808, 21.676], [7.803, 0.686, 19.896], [4.272, 0.394, 22.161], [4.27, 5.642, 22.155], [7.728, 9.936, 18.239], [6.026, 7.054, 21.673], [4.405, 5.911, 20.001], [7.768, 1.761, 23.633], [0.754, 9.874, 18.42], [4.09, 8.36, 19.478], [2.643, 1.942, 19.561], [7.774, 7.011, 23.628], [0.772, 5.647, 22.159], [5.974, 7.364, 19.539], [0.769, 4.208, 23.688], [7.727, 5.91, 19.896], [2.523, 0.306, 18.396], [5.62, 0.564, 14.596], [4.271, 4.202, 23.683], [0.674, 4.637, 18.218], [3.85, 10.089, 16.31], [9.529, 1.81, 21.678], [2.523, 8.306, 23.262], [1.753, 8.096, 17.731], [5.945, 6.107, 17.822], [0.885, 10.144, 16.259], [7.83, 3.223, 19.859], [7.771, 4.203, 23.684], [0.655, 5.89, 19.981], [9.525, 9.78, 21.875], [7.766, 8.43, 19.805], [9.599, 6.049, 17.903], [6.022, 4.528, 21.87], [2.375, 7.206, 19.498], [9.468, 8.716, 17.917], [4.274, 7.009, 23.628], [2.521, 7.057, 21.675], [9.533, 7.06, 21.676], [6.092, 8.768, 18.01], [7.771, 5.642, 22.157], [9.574, 9.108, 14.819], [2.52, 4.53, 21.873], [7.772, 0.392, 22.162], [4.275, 9.451, 23.686], [7.771, 9.452, 23.687], [0.775, 9.456, 23.692], [4.239, 4.524, 18.413], [3.165, 2.892, 17.838], [8.274, 4.271, 14.362], [1.327, 3.858, 13.609], [9.038, 2.629, 12.081], [2.483, -0.076, 14.948], [6.104, 3.501, 18.066], [0.909, 3.127, 19.521], [9.555, 0.539, 15.702], [9.628, 2.551, 14.798], [5.346, 6.867, 15.148], [9.416, 3.48, 17.956], [4.366, 5.071, 12.798], [9.997, 5.434, 14.703], [0.215, 2.316, 13.172], [2.563, 8.65, 13.62], [0.494, 0.423, 13.635], [4.627, 4.622, 16.229], [9.444, 9.518, 12.881], [7.852, 0.038, 16.331], [4.789, 2.145, 16.014], [9.151, 7.596, 12.7], [0.131, 7.524, 16.078], [3.88, 6.718, 13.792]]}, "notes_on_the_results": {"known_limit": "Where our DFT code holds a lanthanide's 4f shell in the core, it uses pslibrary's PAW files with an added f projector. That projector was set by agreement with VASP, so a repeat in VASP isn't wholly independent. "}, "run_times": ["melt and quench of 2 cells with the learned potential PET-MAD, 64 runs (167 atoms): 2,138 to 7,939 s each on 4 vCPUs (AMD EPYC, Intel Xeon).", "r²SCAN relaxation in our DFT code, 128 runs (167 atoms): 136 to 1,283 s each on 16 vCPUs (AMD EPYC, Intel Xeon).", "HSE06 single point in our DFT code, 4 runs (167 atoms): 531 to 1,352 s each on 16 vCPUs (AMD EPYC, Intel Xeon)."]}